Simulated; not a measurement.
{"formula": "TaIr3", "space_group": "P6_3/mmc", "property": "orbital make-up of the electronic states", "method": {"name": "r²SCAN, with Löwdin's projections of the states", "program": "our DFT code", "known_error": "In our tests on 61 crystals, our DFT code and VASP agreed within 0.05 eV on a centre and 1 point on a share nine times in ten, but another choice of orbitals often changes a share by 10 to 60% of itself, and typically moves a centre by 0.1 eV, or by 0.3 for an early metal's d and 0.7 for a metal's p."}, "notes": ["Our DFT code projects the states on free atoms' orbitals, made orthogonal by Löwdin's method, and our own script averages over energy, so counts and shares are approximate.", "A shell's centre is the mean energy of the middle 80% of its filled states, over all its element's atoms, and its marks are the means around their 10% and 90% points. Its count includes its share of the bonds, so a formally empty shell has one too.", "Energies are from the Fermi level, and states are counted down to −12 eV, or −17 for Ta 5d. A shell may have gaps between its marks, so its centre is a mean and needn't be a level. Weight in a distant band can pull a mark far out, and the centre too.", "Densities of states are of both spins, and are converged to about 5%, except beside narrow peaks and in dips. Those at the Fermi level are averaged over about 0.1 eV, so beside a steep edge they take in its tail.", "The rest of the states lies in shells that aren't named, such as most elements' outer s, or in no orbital, as between the atoms. Most metals' empty p shells aren't projected on, so their neighbours' counts and shares take in part of that weight.", "These states are calculated without spin–orbit coupling, which would split Ir 5d and Ta 5d."], "values": {"filled_shells": {"Ta 5d": {"electrons_per_atom": 3.9, "centre_eV": -3.53, "lower_mark_eV": -6.7, "upper_mark_eV": -0.9}, "Ir 5d": {"electrons_per_atom": 7.8, "centre_eV": -3.65, "lower_mark_eV": -6.4, "upper_mark_eV": -1.1}}, "states_at_the_fermi_level_per_eV_per_atom": 0.33, "mean_states_per_eV_per_atom_in_ranges_from_the_fermi_level": {"−1.5 to 0 eV": 0.82, "−0.3 to 0 eV": 0.35, "0 to 0.3 eV": 0.33, "0 to 1.5 eV": 0.5}, "shares_at_the_fermi_level_percent": {"Ir 5d": 79, "Ta 5d": 9, "the rest": 13}, "states_at_the_fermi_level_per_eV_per_atom_of_its_element": {"Ta 5d": 0.11, "Ir 5d": 0.35}}, "structure": {"cell": {"a": 5.54, "c": 4.455}, "sites": [["Ta", "2c", "1/3", "2/3", 0.25], ["Ir", "6h", 0.8359, 0.6718, 0.25]], "relaxed_in": "r²SCAN", "starting_structure": "a calculated one from the Materials Project"}, "ground_state": {"method": "r²SCAN", "program": "our DFT code", "energy_above_hull_meV_per_atom": 15, "magnetic_order": "none"}, "notes_on_the_results": {"notes": ["Within 1.5 eV of the Fermi level the density of states, per eV and atom and averaged over about 0.1 eV, is highest (1.28) at −0.90 eV. Within 1.5 eV of the Fermi level it is lowest (0.32) at +0.10 eV.", "The remaining notes are on the crystal's structure and ground state.", "The crystal lies 15 meV per atom above another structure of this formula, a measured one (COD 1538001) in space group Pm-3m."]}, "run_times": {"this_property": ["Our DFT code, r²SCAN single point with density of states (8 atoms, 8×8×8 k-mesh, 2,940-point k-mesh for the density of states): 33 s on 4 vCPUs (AMD EPYC)."]}}